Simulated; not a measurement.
{"formula": "NiAuBi4", "space_group": "C2/c", "property": "Mössbauer parameters", "of": {"nucleus": "197Au"}, "method": {"name": "r²SCAN+rVV10", "program": "dft", "known_error": "Those of linear gold(I) were 11 to 38% too small, and those of square-planar gold(III) up to 1.9 mm/s off, most of all where the measured one is near zero."}, "notes": ["Spin–orbit coupling is left out, which can move the gradients at and beside Au and Bi. In our tests it moved some heavy elements' by next to nothing, and Bi's in Bi₂Se₃ by over half.", "The line was fitted to shifts from −1.47 to +2.45 mm/s, so one outside that range may be further off."], "structure": {"cell": {"a": 8.591, "b": 13.2, "c": 6.075, "beta": 118.25}, "sites": [["Ni", "4e", 0, 0.032, 0.25], ["Au", "4e", 0, 0.3673, 0.25], ["Bi", "8f", 0.1235, 0.1811, 0.5957], ["Bi", "8f", 0.2255, 0.442, 0.8468]], "relaxed_in": "r²SCAN+rVV10", "starting_structure": "a calculated one from the Alexandria database"}, "values": {"sites": {"Au": {"isomer_shift_mm_per_s": null, "quadrupole_splitting_mm_per_s": 1.22, "Vzz_1e21_V_per_m2": 11.3, "asymmetry": 0.39, "Vzz_axis": "at 89° to its shortest bond (to Bi)"}}}, "ground_state": {"method": "r²SCAN+rVV10", "program": "dft", "energy_above_hull_meV_per_atom": 106, "magnetic_order": "none"}, "notes_on_the_results": {"notes": ["The parameters are for atoms at rest. Velocities are for the γ ray of 77.3 keV. The splitting has the sign of eQVzz, for the ground level's tabulated quadrupole moment Q of +547 mb (Stone, IAEA, INDC(NDS)-0833, 2021).", "At Au the isomer shift comes out as +3.05 mm/s.", "By Löwdin's projections in the DFT code, Au's d orbitals hold 9.69 electrons, and dxy + dx²−y² − (dxz + dyz)/2 − dz² is −0.08, with z along the axis of Vzz. These counts move charge from anions to cations, so they compare only between sites with like neighbours, and to about 0.03 electron. A positive imbalance makes Vzz more positive, but uneven p orbitals, which aren't counted, often outweigh it.", "The isomer shift is against a source in Pt, from the density at the nucleus by a straight line that is fitted to the measured shifts of 12 sites. It misses those by nearly a fifth of their range, so the shift isn't given as a value."]}, "run_times": {"this_property": ["r²SCAN+rVV10 single point with electric field gradients (12 atoms, 640 k-points): 61 s on 16 vCPUs (Intel Xeon).", "r²SCAN+rVV10 single point with electric field gradients on a coarser k-mesh as a check (12 atoms, 320 k-points): 1.9 min on 4 vCPUs (Intel Xeon).", "r²SCAN+rVV10 single point (12 atoms, 320 k-points): 54 s on 16 vCPUs (Intel Xeon).", "Together these used 38 vCPU-minutes."]}}